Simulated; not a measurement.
{"title": "AsCl₃(g) → AsCl₂* + Cl*, at whichever two nearby dimer atoms give the lowest path (bare Ge and bare Ge) on Ge(001)-2×1", "sort": "dissociative adsorption", "process": "epitaxy on Ge from the vapour, or its doping, pretreatment or contamination", "equation": "AsCl₃(g) → AsCl₂* + Cl*", "surface": "Ge(001)-2×1: rows of dimers, eight to a cell. It is clean. The site is whichever two nearby dimer atoms give the lowest path (Ge and Ge), which are bare. In the equation, * marks a group on the surface.", "molecules": ["arsenic trichloride"], "series": [{"series": "dissociative adsorption, as the reaction changes (crystal: Ge; face: (001)-2×1; cover of the other sites: none; at whichever two nearby dimer atoms give the lowest path (bare Ge and bare Ge))", "what_changes": "the reaction", "here": "AsCl₃(g) → AsCl₂* + Cl*"}, {"series": "dissociative adsorption, as the crystal changes (reaction: AsCl₃(g) → AsCl₂* + Cl*; face: (001)-2×1; cover of the other sites: none; site: whichever two nearby dimer atoms give the lowest path)", "what_changes": "the crystal", "here": "Ge, at whichever two nearby dimer atoms give the lowest path (bare Ge and bare Ge)"}], "method": {"slab": "The slab has 7 atomic layers, and was built at the bulk's r²SCAN+rVV10 lattice constants. Its lowest two layers are held, as is the underside's ending of H. The top's reconstruction and cover were chosen, and weren't tested against others. For this record DFT relaxed all but the 64 held atoms of the slab's 144 (Ge₁₁₂H₃₂), in a periodic cell of 16.00 by 16.00 Å at 90° (2.56 nm²) that is 27.5 Å high.", "dft": "Plane-wave PAW DFT in our DFT code, with a cutoff of 510 eV (around which the plane waves fade out), the single k-point (0.25, 0.25), Gaussian smearing of 0.02 eV and a dipole correction. Each gas is one molecule in a box, at the same cutoff. Structures were converged on r²SCAN+rVV10's own forces, to 0.03 eV/Å unless a doubt says otherwise, by our optimiser, in which a learned potential only chooses the next point. Each energy is then a single point with a search for lower electronic states, magnetic ones included. The values in HSE06-D3(BJ), rev-vdW-DF2 and RPBE are such single points on r²SCAN+rVV10's structures, and not those methods' own minima or saddles. RPBE has no dispersion term, so can put a state that dispersion binds, as it does a large adsorbed molecule, far too high.", "search": "Paths were searched with the potential PET-MAD (PET-MAD-S 1.6, learned from r²SCAN without spin), with D3(BJ) added. From 10 choices of reacting atoms it relaxed 112 poses with the bonds half made, tried to climb from 22 of them to saddles, and drove the bonds from 10 other starts, and found 10 paths, repeats included. The choices were of these sorts: the two halves go to the two atoms of one dimer; the two halves go to neighbouring atoms of two dimers in one row; the two halves go to facing atoms of two dimer rows; the two halves go to opposite ends of two neighbouring dimers. 3 of the lowest paths were then tried in DFT. The record gives one that runs downhill from the gas if there is one, and otherwise the lowest, preferring those without side reactions. Each saddle has a negative curvature in DFT, and was followed down on both sides. A lower path, or another reaction altogether, may exist. Any barrier between the gas and the path's start wasn't searched for in DFT.", "zero_point_terms": "They are harmonic, from the vibrations of 10 atoms at and around the reacting bonds, with all the others held. Each is for r²SCAN+rVV10's own states, and needn't suit a method whose value is between others.", "warnings": "The optimiser's points go through the program's interface for dynamics, which can warn of a trajectory's energy whenever the search jumps to an unrelated structure. A real change of electronic state at a given structure shows against its single point, and is then listed as a doubt."}, "known_errors": ["This sort of step missed our check against measurements. Against 3 measured activation energies of hydrides' and HCl's sticking on Si(001) and Ge(001), with zero-point terms added and the lowest of our mechanisms for each, r²SCAN+rVV10 was off by 0.33 eV on average (98% of their mean size), and too low in each. On the same structures the error was 0.26 eV (77%) in HSE06-D3(BJ), 0.21 eV (62%) in rev-vdW-DF2, 0.19 eV (57%) in RPBE. An apparent activation energy of sticking is only a rough measure of the saddle's energy from the gas.", "In 94 random steps of this kind, a second search with two to four times the tries found a path more than 0.1 eV lower, or one with no barrier, in 6, where barriers averaged 1.0 eV. Six slower ones hadn't ended, and neither search can find a mechanism that wasn't among its routes.", "On our structures, mostly of non-metals, VASP's single points repeated 133 of r²SCAN+rVV10's barriers to 0.008 eV on average (1% of their mean size), and 159 reaction energies to 0.012 eV (1%). A finer k-mesh moved such values by under 0.01 eV on average (under 1%), and by 0.17 eV at most.", "Energies are electronic ones, extrapolated to no smearing, with no zero-point, thermal or entropy terms and no spin–orbit coupling. They hold for this slab and coverage, and the slab's size wasn't varied for this case."], "reacting_bonds": {"site_and_mechanism": "the two halves go to the two atoms of one dimer", "bonds_to_form": ["As145–Ge12", "Cl146–Ge11"], "bonds_to_break": ["As145–Cl146"]}, "outcome": "One saddle was found on the path.", "values": [{"quantity": "barrier", "definition": "The energy of the saddle less that of the path's start.", "eV": {"r²SCAN+rVV10": 0.02, "HSE06-D3(BJ)": 0.03, "rev-vdW-DF2": 0.04, "RPBE": 0.07}, "agreement": "The slab's 3 methods with dispersion span 0.02 eV.", "zero_point_term_to_add_eV": {"r²SCAN+rVV10": 0.0}}, {"quantity": "saddle's energy from the gas", "definition": "The energy of the saddle less that of the reactants apart. It's negative where the saddle lies below the gas's level.", "eV": {"r²SCAN+rVV10": -0.65, "HSE06-D3(BJ)": -0.7, "rev-vdW-DF2": -0.52, "RPBE": 0.17}, "agreement": "The slab's 3 methods with dispersion agree on the sign, and span 0.18 eV, or 28% of r²SCAN+rVV10's value. RPBE, without dispersion, has the opposite sign to r²SCAN+rVV10.", "zero_point_term_to_add_eV": {"r²SCAN+rVV10": 0.01}}, {"quantity": "reverse barrier", "definition": "The energy of the saddle less that of the path's end.", "eV": {"r²SCAN+rVV10": 1.86, "HSE06-D3(BJ)": 2.0, "rev-vdW-DF2": 1.63, "RPBE": 1.46}, "agreement": "The slab's 3 methods with dispersion span 0.37 eV, or 20% of r²SCAN+rVV10's value.", "zero_point_term_to_add_eV": {"r²SCAN+rVV10": -0.01}}, {"quantity": "largest rise", "definition": "Each method's own largest rise from one state to a later one, between the reactants and the products, among the states that it calculated. In r²SCAN+rVV10 it's from the path's start to the saddle.", "eV": {"r²SCAN+rVV10": 0.02, "HSE06-D3(BJ)": 0.03, "rev-vdW-DF2": 0.04, "RPBE": 0.17}, "agreement": "The slab's 3 methods with dispersion span 0.02 eV.", "zero_point_term_to_add_eV": {"r²SCAN+rVV10": 0.0}}, {"quantity": "adsorption energy", "definition": "The energy of the path's start less that of the reactants apart. It's negative where the gas binds, before it reacts. Only places near the reacting sites were searched.", "eV": {"r²SCAN+rVV10": -0.66, "HSE06-D3(BJ)": -0.73, "rev-vdW-DF2": -0.56, "RPBE": 0.09}, "agreement": "The slab's 3 methods with dispersion agree on the sign, and span 0.17 eV, or 26% of r²SCAN+rVV10's value. RPBE, without dispersion, has the opposite sign to r²SCAN+rVV10.", "zero_point_term_to_add_eV": {"r²SCAN+rVV10": 0.02}}, {"quantity": "reaction energy", "definition": "The energy of the path's end less that of the reactants apart. It's negative where the step releases energy. The product is the minimum in which this path ends, and may not be the lowest.", "eV": {"r²SCAN+rVV10": -2.51, "HSE06-D3(BJ)": -2.7, "rev-vdW-DF2": -2.15, "RPBE": -1.3}, "agreement": "The slab's 3 methods with dispersion agree on the sign, and span 0.55 eV, or 22% of r²SCAN+rVV10's value. RPBE, without dispersion, has the same sign as r²SCAN+rVV10.", "zero_point_term_to_add_eV": {"r²SCAN+rVV10": 0.03}}], "rate_constants": {"about": "log₁₀ of rates in s⁻¹ over one saddle at one site, by harmonic transition-state theory. Each takes its method's energies, and r²SCAN+rVV10's quantum vibrations of the atoms that the zero-point terms cover, with those under 50 cm⁻¹ raised to that. The spread is that of the methods with dispersion. It isn't the whole error, since tunnelling, other paths, anharmonic motion and the other atoms' entropy are left out. None is given where a barrier is too low for the theory, or from a molecule that the method binds by under 3kT. They haven't been checked against measurements, and aren't rates of growth or etching.", "tables": [{"of": "From the gas over the saddle. It's for a free site and an ideal gas at 1 Torr, and holds while adsorbed molecules mostly desorb again. None is given where they would mostly fill the site.", "rates": [{"celsius": 300, "log10_per_second": {"r²SCAN+rVV10": null, "HSE06-D3(BJ)": null, "rev-vdW-DF2": 4.5, "RPBE": -1.5}}, {"celsius": 400, "log10_per_second": {"r²SCAN+rVV10": null, "HSE06-D3(BJ)": null, "rev-vdW-DF2": 4.0, "RPBE": -1.2}}, {"celsius": 500, "log10_per_second": {"r²SCAN+rVV10": 4.4, "HSE06-D3(BJ)": null, "rev-vdW-DF2": 3.6, "RPBE": -0.9}}]}, {"of": "From the path's start over the saddle. The molecule can desorb instead, so this doesn't rank gases by how readily they react.", "rates": [{"celsius": 300, "log10_per_second": {"r²SCAN+rVV10": null, "HSE06-D3(BJ)": 11.8, "rev-vdW-DF2": 11.8, "RPBE": null}}, {"celsius": 400, "log10_per_second": {"r²SCAN+rVV10": null, "HSE06-D3(BJ)": 11.9, "rev-vdW-DF2": 11.9, "RPBE": null}}, {"celsius": 500, "log10_per_second": {"r²SCAN+rVV10": null, "HSE06-D3(BJ)": 11.9, "rev-vdW-DF2": 11.9, "RPBE": null}}]}, {"of": "Backwards from the path's end over the saddle.", "rates": [{"celsius": 300, "log10_per_second": {"r²SCAN+rVV10": -4.0, "HSE06-D3(BJ)": -5.2, "rev-vdW-DF2": -2.0, "RPBE": -0.5}, "spread_in_decades": 3.2}, {"celsius": 400, "log10_per_second": {"r²SCAN+rVV10": -1.6, "HSE06-D3(BJ)": -2.6, "rev-vdW-DF2": 0.1, "RPBE": 1.4}, "spread_in_decades": 2.7}, {"celsius": 500, "log10_per_second": {"r²SCAN+rVV10": 0.2, "HSE06-D3(BJ)": -0.7, "rev-vdW-DF2": 1.7, "RPBE": 2.8}, "spread_in_decades": 2.4}]}]}, "notes": ["A separate search over sites and conformers found no product of this equation alone that lies more than 0.05 eV below this path's.", "In the potential, 5 of the 10 paths that were found reached the product with no saddle."], "states": {"about": "All of these are r²SCAN+rVV10's, unless a key names another method. An atom's number is its place in the cell, and a bonded neighbour is any atom within about 1.3 times the sum of the covalent radii, which at a saddle can be a mere contact. Energies count from the surface before the step, with any arriving gas far away. An imaginary wavenumber is from DFT's curvature along a direction that the optimiser's model gave, so its size is a lower limit. Bader's charges are left out where their basins were doubtful, and on a slab with covalent bonds between like atoms, where their signs can mislead. Löwdin's are on another scale, and are too positive by the electrons that their orbitals miss, as their mean shows. A slab's gap and edges are those of the whole thin slab at its k-points, surface states and underside included, so they aren't the material's own. Those points omit Γ, so they can overstate even the slab's gap, and serve only to compare states. Where a molecule has no bound empty level, its LUMO is a state of its box. The dipole is the whole cell's, and is positive where its positive end is on top.", "in_order": [{"state": "the surface before the step", "is": "a minimum", "bonded_neighbours_Å": {"Ge11": "Ge27 2.44, Ge23 2.44, Ge12 2.53", "Ge12": "Ge24 2.53, Ge28 2.53, Ge11 2.53"}, "loewdin_charges_e": {"Ge11": 0.2, "Ge12": -0.09, "mean of all atoms": 0.03}, "gap_eV": {"r²SCAN+rVV10": 0.72, "HSE06-D3(BJ)": 1.07}, "band_edges_from_the_vacuum_eV": {"r²SCAN+rVV10": {"highest_filled": -5.14, "lowest_empty": -4.41}, "HSE06-D3(BJ)": {"highest_filled": -5.23, "lowest_empty": -4.15}}, "dipole_e_Å": -0.1}, {"state": "the arriving gas", "is": "a molecule of AsCl₃", "lengths_Å": {"As145–Cl146": 2.18}, "bonded_neighbours_Å": {"As145": "Cl146 2.18, Cl147 2.18, Cl148 2.18", "Cl146": "As145 2.18"}, "loewdin_charges_e": {"As145": 0.83, "Cl146": -0.2, "mean of all atoms": 0.06}, "homo_lumo_gap_eV": {"r²SCAN+rVV10": 5.17, "HSE06-D3(BJ)": 5.93}}, {"state": "the path's start", "is": "a minimum", "energy_eV": -0.66, "lengths_Å": {"As145–Ge12": 2.95, "Cl146–Ge11": 2.52, "As145–Cl146": 2.32}, "bonded_neighbours_Å": {"Ge11": "Ge27 2.46, Ge23 2.46, Ge12 2.51, Cl146 2.52", "Ge12": "Ge28 2.48, Ge24 2.49, Ge11 2.51, As145 2.95", "As145": "Cl147 2.18, Cl148 2.27, Cl146 2.32, Ge12 2.95", "Cl146": "As145 2.32, Ge11 2.52"}, "loewdin_charges_e": {"Ge11": 0.21, "Ge12": -0.13, "As145": 0.78, "Cl146": -0.1, "mean of all atoms": 0.03}, "gap_eV": {"r²SCAN+rVV10": 0.77, "HSE06-D3(BJ)": 1.12}, "dipole_e_Å": -0.35}, {"state": "the saddle", "is": "a saddle", "energy_eV": -0.65, "lengths_Å": {"As145–Ge12": 2.83, "Cl146–Ge11": 2.42, "As145–Cl146": 2.43}, "angles_deg": {"Cl146–As145–Ge12": 79, "As145–Cl146–Ge11": 104}, "imaginary_wavenumber_per_cm": 40, "bonded_neighbours_Å": {"Ge11": "Cl146 2.42, Ge27 2.45, Ge23 2.46, Ge12 2.49", "Ge12": "Ge28 2.46, Ge24 2.48, Ge11 2.49, As145 2.83", "As145": "Cl147 2.18, Cl148 2.29, Cl146 2.43, Ge12 2.83", "Cl146": "Ge11 2.42, As145 2.43"}, "loewdin_charges_e": {"Ge11": 0.21, "Ge12": -0.09, "As145": 0.73, "Cl146": -0.11, "mean of all atoms": 0.03}, "gap_eV": {"r²SCAN+rVV10": 0.77, "HSE06-D3(BJ)": 1.12}, "dipole_e_Å": -0.46}, {"state": "the path's end", "is": "a minimum", "energy_eV": -2.51, "lengths_Å": {"As145–Ge12": 2.48, "Cl146–Ge11": 2.21, "As145–Cl146": 3.81}, "bonded_neighbours_Å": {"Ge11": "Cl146 2.21, Ge27 2.46, Ge23 2.47, Ge12 2.50", "Ge12": "Ge28 2.44, Ge24 2.46, Ge11 2.50, As145 2.48", "As145": "Cl147 2.21, Cl148 2.21, Ge12 2.48", "Cl146": "Ge11 2.21"}, "loewdin_charges_e": {"Ge11": 0.29, "Ge12": 0.05, "As145": 0.56, "Cl146": -0.28, "mean of all atoms": 0.03}, "gap_eV": {"r²SCAN+rVV10": 0.78, "HSE06-D3(BJ)": 1.13}, "dipole_e_Å": -0.28}]}, "structures": {"about": "Positions in Å of the reacting groups and the atoms that hold them, with the vacuum along +z. The slab is periodic in its plane, so two bonded atoms may be printed a cell apart. The minima and saddles are r²SCAN+rVV10's.", "the path's start": "Ge11 8.87 8.01 15.00; Ge12 11.33 8.00 15.54; Ge23 8.09 5.85 14.12; Ge24 11.91 6.07 14.09; Ge27 8.09 10.16 14.11; Ge28 11.91 9.93 14.09; As145 10.57 8.16 18.39; Cl146 8.43 8.06 17.48; Cl147 10.98 10.28 18.16; Cl148 9.66 8.31 20.46", "the saddle": "Ge11 8.82 8.02 15.02; Ge12 11.27 8.03 15.44; Ge23 8.08 5.84 14.13; Ge24 11.92 6.06 14.09; Ge27 8.08 10.17 14.10; Ge28 11.91 9.95 14.05; As145 10.86 8.27 18.24; Cl146 8.57 8.15 17.43; Cl147 11.43 10.36 17.96; Cl148 9.83 8.66 20.25", "the path's end": "Ge11 8.67 8.02 15.19; Ge12 11.17 8.06 15.21; Ge23 8.10 5.87 14.12; Ge24 11.93 6.01 14.08; Ge27 8.08 10.15 14.11; Ge28 11.90 10.02 13.96; As145 11.99 8.32 17.53; Cl146 8.19 8.03 17.35; Cl147 14.13 8.30 16.94; Cl148 11.67 10.50 17.67"}, "run_times": ["relaxations with the learned potential PET-MAD and D3(BJ) (144 atoms): 27 s on 8 vCPUs (AMD EPYC).", "r²SCAN+rVV10 relaxation in our DFT code, with the learned potential PET-MAD choosing the steps, 8 runs (144 to 148 atoms): 70 to 786 s each on 16 vCPUs (AMD EPYC, Intel Xeon).", "r²SCAN+rVV10 single point in our DFT code, with a search for lower electronic states, 11 runs (144 to 148 atoms): 153 to 1,932 s each on 16 vCPUs (AMD EPYC, Intel Xeon, Intel Xeon 6975P-C).", "search for the step's paths with the learned potential PET-MAD and D3(BJ) (148 atoms): 2,213 s on 16 vCPUs (AMD EPYC).", "r²SCAN+rVV10 relaxation of a molecule in our DFT code, with the learned potential PET-MAD choosing the steps (4 atoms): 27 s on 8 vCPUs (AMD EPYC).", "r²SCAN+rVV10 single point of a molecule in our DFT code, with a search for lower electronic states (4 atoms): 27 s on 8 vCPUs (AMD EPYC).", "r²SCAN+rVV10 search for saddles and their ends in our DFT code, with the learned potential PET-MAD choosing the steps (148 atoms): 5,377 s on 16 vCPUs (Intel Xeon).", "rev-vdW-DF2 single point of a molecule in our DFT code, with a search for lower electronic states (4 atoms): 19 s on 8 vCPUs (AMD EPYC).", "RPBE single point of a molecule in our DFT code, with a search for lower electronic states (4 atoms): 6 s on 8 vCPUs (AMD EPYC).", "HSE06-D3(BJ) single point of a molecule in our DFT code, with a search for lower electronic states (4 atoms): 12 s on 8 vCPUs (AMD EPYC).", "rev-vdW-DF2 single point in our DFT code, with a search for lower electronic states (144 atoms): 159 s on 16 vCPUs (AMD EPYC).", "RPBE single point in our DFT code, with a search for lower electronic states (144 atoms): 130 s on 16 vCPUs (AMD EPYC).", "HSE06-D3(BJ) single point in our DFT code, with a search for lower electronic states (144 atoms): 44 s on one H200.", "rev-vdW-DF2 single points on 3 structures in our DFT code, with a search for lower electronic states (148 atoms): 1,007 s on 16 vCPUs (Intel Xeon 6975P-C).", "RPBE single points on 3 structures in our DFT code, with a search for lower electronic states (148 atoms): 1,007 s on 16 vCPUs (Intel Xeon).", "a run of our DFT code that needed more memory (148 atoms): 2,397 s on 16 vCPUs (Intel Xeon).", "HSE06-D3(BJ) single points on 3 structures in our DFT code, with a search for lower electronic states (148 atoms): 127 s on one H100.", "r²SCAN+rVV10 force constants by finite differences in our DFT code, 4 runs (144 to 148 atoms): 1,263 to 5,129 s each on 16 vCPUs (AMD EPYC, Intel Xeon).", "r²SCAN+rVV10 force constants by finite differences in our DFT code (4 atoms): 64 s on 8 vCPUs (AMD EPYC).", "search for the lowest product with the learned potential PET-MAD and D3(BJ) (148 atoms): 329 s on 16 vCPUs (Intel Xeon)."]}